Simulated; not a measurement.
{"formula": "RbZn4P3", "space_group": "P4/mmm", "property": "infrared spectrum", "method": {"name": "r²SCAN, from the harmonic vibrations at Γ and the Born charges", "program": "dft", "known_error": "In our tests of r²SCAN on 200 measured infrared and Raman lines of 41 crystals, half of the frequencies were within 1.6% and nine in ten within 7%, soft ones worst, but no intensity was compared with a measurement."}, "notes": ["By symmetry, the optical modes are 2A1g + B1g + 3Eg, seen in Raman spectra alone; 3A2u + 4Eu, seen in infrared spectra alone; and B2u, seen in neither.", "Only a few kinds of bond are examined in naming a mode's motion, so it may also stretch others.", "The lines are at their harmonic, transverse frequencies. Stability away from Γ wasn't calculated. Intensities are areas, averaged over directions and for a mole of the formula as it's written. A relative one has the largest as 100, and is null where symmetry forbids the line. Brackets give the direction of the field that is absorbed. Only the main shares of the kinetic energy are given."], "caution": "The crystal's structure or ground state is in some doubt; see the notes after the results.", "structure": {"cell": {"a": 4.033, "c": 10.14}, "sites": [["Rb", "1a", 0, 0, 0], ["Zn", "4i", 0, 0.5, 0.3444], ["P", "1b", 0, 0, 0.5], ["P", "2h", 0.5, 0.5, 0.2175]], "relaxed_in": "r²SCAN", "starting_structure": "a measured one from the Crystallography Open Database"}, "values": {"infrared_active_lines": 7, "strongest_line_cm-1": 146, "its_intensity_km_per_mol": 1909, "total_intensity_km_per_mol": 3234, "highest_polar_longitudinal_frequency_cm-1": 317, "lines": [{"frequency_cm-1": 55, "symmetry": "Eu (⊥ c)", "relative_intensity": 0, "raman_active": false, "kinetic_energy": "Rb 76%, Zn 20%"}, {"frequency_cm-1": 66, "symmetry": "Eg", "relative_intensity": null, "raman_active": true, "kinetic_energy": "Zn 84%, P 16%"}, {"frequency_cm-1": 80, "symmetry": "A2u (∥ c)", "relative_intensity": 5, "raman_active": false, "kinetic_energy": "Rb 80%"}, {"frequency_cm-1": 89, "symmetry": "Eu (⊥ c)", "relative_intensity": 1, "raman_active": false, "kinetic_energy": "Zn 65%, P 30%"}, {"frequency_cm-1": 97, "symmetry": "B2u", "relative_intensity": null, "raman_active": false, "kinetic_energy": "Zn 100%"}, {"frequency_cm-1": 127, "symmetry": "Eg", "relative_intensity": null, "raman_active": true, "kinetic_energy": "Zn 86%"}, {"frequency_cm-1": 130, "symmetry": "B1g", "relative_intensity": null, "raman_active": true, "kinetic_energy": "Zn 100%"}, {"frequency_cm-1": 131, "symmetry": "A1g", "relative_intensity": null, "raman_active": true, "kinetic_energy": "Zn 79%, P 21%"}, {"frequency_cm-1": 146, "symmetry": "Eu (⊥ c)", "relative_intensity": 100, "raman_active": false, "kinetic_energy": "P 79%, Zn 21%", "motion": "stretches Zn–P"}, {"frequency_cm-1": 277, "symmetry": "Eu (⊥ c)", "relative_intensity": 47, "raman_active": false, "kinetic_energy": "P 66%, Zn 34%", "motion": "stretches Zn–P"}, {"frequency_cm-1": 279, "symmetry": "Eg", "relative_intensity": null, "raman_active": true, "kinetic_energy": "P 70%, Zn 30%", "motion": "stretches Zn–P"}, {"frequency_cm-1": 291, "symmetry": "A2u (∥ c)", "relative_intensity": 16, "raman_active": false, "kinetic_energy": "P 71%, Zn 28%", "motion": "stretches Zn–P"}, {"frequency_cm-1": 310, "symmetry": "A2u (∥ c)", "relative_intensity": 0, "raman_active": false, "kinetic_energy": "P 100%", "motion": "stretches Zn–P"}, {"frequency_cm-1": 320, "symmetry": "A1g", "relative_intensity": null, "raman_active": true, "kinetic_energy": "P 79%, Zn 21%", "motion": "stretches Zn–P"}]}, "ground_state": {"method": "r²SCAN", "program": "dft", "energy_above_hull_meV_per_atom": 0, "magnetic_order": "none"}, "notes_on_the_results": {"notes": ["The Born charges, as means over directions and each element's atoms, are 1.55 for Rb, 1.74 for Zn and −2.84 for P. A line's dipole needn't follow from the mean Born charges, since their principal values run from 1.19 to 2.29 for Rb, from 0.77 to 2.31 for Zn and from −4.25 to −1.69 for P.", "The remaining notes are on the crystal's structure and ground state.", "Learned potentials relaxed some other structures of this formula and put them higher, and DFT didn't calculate them, so one may still be lower.", "In r²SCAN, a gap as narrow as this crystal's is often half the real one, or less."]}, "run_times": {"this_property": ["r²SCAN DFPT Γ-point phonons, permittivity and Born charges with their ground state (8 atoms, 256 k-points, further k-points of its own for the field's response): 58 s on 16 vCPUs (AMD EPYC)."]}}